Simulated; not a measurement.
{"formula": "SrZnPF", "space_group": "P4/nmm", "property": "point defect", "of": {"defect": "F vacancy"}, "method": {"name": "r²SCAN supercell at one k-point, searched from several starting structures in PBEsol, corrected for its size, and set against HSE06's band edges", "program": "VASP 6.6.1, with our DFT code for the band edges and the permittivity, and pydefect 0.10.1 for the correction", "known_error": "Seven anion vacancies' levels were 0.6 eV from measured ones on average; formation energies were 0.5 eV off for Schottky and Frenkel pairs, nearly all in halides, and a like calculation of neutral oxygen vacancies was 0.8 eV off."}, "notes": ["Charges from +1 to −1 were calculated, in a supercell of 64 atoms whose images lie 11.4 Å apart. There, at one mean-value k-point, away from Γ, VASP relaxed five defect structures with PBEsol, and then, with r²SCAN, the best at each charge that the defect held. A relaxation stops, often at its first step in the second functional, once it is predicted to gain under 4 meV more in the first or 8 meV in the second, and that gain is counted. One that runs out of steps may have up to 50 meV left. The size correction (after Kumagai and Oba) uses a static permittivity of 12.1 to 16.5 by axis.", "The remaining notes are on the crystal's structure and ground state.", "The gap in r²SCAN is typically 20 to 30% too narrow, by our tests."], "structure": {"origin_choice": 2, "cell": {"a": 4.013, "c": 9.014}, "sites": [["Sr", "2c", 0.25, 0.25, 0.3412], ["Zn", "2a", 0.75, 0.25, 0], ["P", "2c", 0.25, 0.25, 0.8392], ["F", "2b", 0.75, 0.25, 0.5]], "relaxed_in": "r²SCAN", "starting_structure": "a measured one from the Crystallography Open Database"}, "values": {"host_band_gap_eV": 1.71, "stable_charges": [1, 0], "transition_levels": [{"charges": "+1/0", "above_valence_band_eV": 1.7, "below_conduction_band_eV": 0.02, "kind": "shallow donor"}], "formation_energy_with_fermi_level_at_valence_band_top_eV": {"+1": -0.43, "0": 1.26}, "formation_energy_with_fermi_level_in_mid_gap_eV": 0.42, "growth_for_these_energies": {"favours_the_defect": "most", "chemical_potentials_from_elements_at_0_K_eV": {"F": -5.64}, "in_equilibrium_with": ["solid SrZn₂P₂ from the Materials Project", "solid Sr₄Zn₅₁ from the Materials Project", "solid Sr₂ZnP₂ from Alexandria"]}, "opposite_growth": {"chemical_potentials_from_elements_at_0_K_eV": {"F": -4.83}, "in_equilibrium_with": ["solid SrF₂ from the Materials Project", "solid ZnP₂ from the Materials Project", "solid Zn₃P₂ from the Materials Project"], "adds_to_formation_energy_eV": 0.81}}, "ground_state": {"method": "r²SCAN", "program": "our DFT code", "energy_above_hull_meV_per_atom": 0, "magnetic_order": "none"}, "notes_on_the_results": {"notes": ["Aligned by the mean electrostatic potential, HSE06's valence-band top lies 0.29 eV below r²SCAN's, and its conduction-band bottom 0.23 eV above r²SCAN's, whose gap is 1.19 eV with the supercell's settings. Unless it is said below, a deep level stays put while those edges move, so its depth changes by that edge's shift.", "The level (+1/0) is shallow: no deeper state of its electron was found by a search that began in PBEsol, and a hydrogen-like model with a calculated band mass of 0.27 free-electron masses binds it by roughly 0.016 eV.", "At a charge of +1, its 4 nearest Sr (at first 2.46 Å away) move about 0.15 Å outwards, and its 4 nearest F (at first 2.84 Å away) move about 0.15 Å inwards.", "F₂ is taken as no richer than at 1000 K and 1 bar, and all else is at 0 K. With the Fermi level less than 0.43 eV above the valence-band top its energy is below zero, so it would form until it had pushed the Fermi level back."]}, "run_times": {"this_property": ["Our DFT code, r²SCAN single point (8 atoms, 64 k-points): 5 s on 4 vCPUs (AMD EPYC).", "Our DFT code, HSE06 single point (8 atoms, 147 k-points): 21 s on 16 vCPUs (AMD EPYC).", "Our DFT code, r²SCAN single point with band energies (8 atoms, 128 k-points, bands at 4 k-points): 7 s on 4 vCPUs (AMD EPYC).", "Our DFT code, r²SCAN DFPT Γ-point phonons, permittivity and Born charges with their ground state (8 atoms, 144 k-points, 1,152-point k-mesh for the density and further k-points of its own for the field's response): 47 s on 16 vCPUs (AMD EPYC).", "pydefect, finite-size charge corrections, 4 runs: 2 to 3 s each on 4 vCPUs (AMD EPYC), summing to 9 s.", "Its runs, timed or not, include those on the perfect crystal, and any on an element, but not those behind its hull of competing phases."]}}